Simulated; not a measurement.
{"formula": "Rb2AcUTe4", "space_group": "P2/m", "property": "relaxed structure and formation energy", "method": {"name": "r²SCAN+rVV10", "program": "dft", "known_error": "On compounds of Pa to Cm in our tests, with or without rVV10, it missed over 50 measured formation enthalpies by 0.07 to 0.08 eV per atom and 147 volumes by 2.2% on average."}, "notes": ["A learned potential took the relaxation's first steps, and DFT finished it. No distortion of lower symmetry was looked for, except any that an order of spins or orbitals brings, so the crystal may be unstable against one.", "The values with spin–orbit coupling rest on a further run, with no atom moved and the spins started along c. All the others leave it out. With Pa to Cm we haven't tested the coupling's effect on the formation energy against measurement, and it can differ much between functionals and between programs.", "The hull is built from a list of measured and predicted phases of these elements, in the same method. Most of those were relaxed by a learned potential and then loosely by DFT, which in a few left the potential's cell as it was.", "In our tests the cohesive energies of Th to Cm missed by up to 1 eV per atom.", "A label such as Rb1 counts that element's sites, in the structure's order.", "The formation energy is relative to bcc Rb, fcc Ac, α-U and trigonal Te.", "Our list of phases has no other structure of this formula, so none was compared.", "A partly filled 5f shell has several states in r²SCAN, and a calculation can end in one that is up to 0.1 eV per atom above the lowest, with another gap and another ranking of the magnetic orders.", "The moments on uranium are the spins alone, without the orbital moment, which opposes the spin and is usually as large or larger. The real moments on uranium, and their order, may be quite different, or they may vanish.", "Actinium and uranium have no stable isotopes, so this crystal is radioactive.", "Its two gaps alone don't show whether spin–orbit coupling has inverted the bands.", "With spin–orbit coupling a gap in r²SCAN+rVV10 is usually too narrow, unless the bands are inverted, so it needn't be nearer the real one than the gap without.", "r²SCAN+rVV10 can choose the wrong magnetic order, or give one to a crystal that really has none."], "caution": "Some of these results are doubtful; see the notes after them.", "structure": {"cell": {"a": 8.217, "b": 4.742, "c": 8.874, "beta": 107.96}, "sites": [["Rb", "1a", 0, 0, 0], ["Rb", "1e", 0.5, 0.5, 0], ["Ac", "1f", 0, 0.5, 0.5], ["U", "1g", 0.5, 0, 0.5], ["Te", "2m", 0.2483, 0, 0.7149], ["Te", "2n", 0.2733, 0.5, 0.2906]], "relaxed_in": "r²SCAN+rVV10", "before_relaxation": {"source": "a calculated one from the Alexandria database", "space_group": "P2/m", "cell": {"a": 8.216, "b": 4.734, "c": 9.013, "beta": 107.68}, "sites": [["Rb", "1a", 0, 0, 0], ["Rb", "1e", 0.5, 0.5, 0], ["Ac", "1f", 0, 0.5, 0.5], ["U", "1g", 0.5, 0, 0.5], ["Te", "2m", 0.2501, 0, 0.7112], ["Te", "2n", 0.279, 0.5, 0.2969]]}}, "values": {"formation_energy_eV_per_atom": -1.498, "energy_above_hull_meV_per_atom": 7, "cohesive_energy_eV_per_atom": 4.19, "band_gap_eV": 0.46, "gap_is_direct": true, "least_direct_gap_eV": 0.46, "density_g_per_cm3": 5.79, "volume_Å3_per_atom": 41.11, "magnetic_order": "ferromagnetic", "kind_of_order_is_decided_in_this_method": false, "net_moment_μB_per_formula_unit": 3.0, "formation_energy_with_spin_orbit_eV_per_atom": -1.474, "band_gap_with_spin_orbit_eV": 0.29, "dimensions_of_bonding": 3, "is_polar": false, "nearest_neighbours_Å": {"U–Te": 3.22, "Ac–Te": 3.32, "Rb–Te": 3.62}, "neighbours": {"Rb1": "6 Te at 3.71 Å [RbTe₆ octahedron, angles 80 to 100°]", "Rb2": "6 Te at 3.62 Å [RbTe₆ octahedron, angles 79 to 101°]", "Ac": "6 Te (4 at 3.32 and 2 at 3.33 Å) [AcTe₆ octahedron, angles 85 to 95°]", "U": "6 Te (2 at 3.22 and 4 at 3.23 Å) [UTe₆ octahedron, angles 85 to 95°]", "Te1": "1 U at 3.22 Å, 2 Ac at 3.32 Å and 3 Rb (2 at 3.62 and 1 at 3.71 Å)", "Te2": "2 U at 3.23 Å, 1 Ac at 3.33 Å and 3 Rb (1 at 3.62 and 2 at 3.71 Å)"}, "lowest_mixture_of_other_formulas": [{"formula": "RbAcTe2", "space_group": "R-3m", "share_of_atoms": 0.5, "formation_energy_eV_per_atom": -1.763, "structure_is_by_analogy": true}, {"formula": "RbUTe2", "space_group": "R-3m", "share_of_atoms": 0.5, "formation_energy_eV_per_atom": -1.246, "structure_is_from": "Alexandria"}], "energy_above_that_mixture_meV_per_atom": 7}, "notes_on_the_results": {"notes": ["Through its 6 Te, Ac shares edges with 2 Ac and 4 U. Through its 6 Te, U shares edges with 4 Ac and 2 U. That count leaves out Rb.", "The magnetic order is undecided, since the lowest states are too close to rank with confidence.", "The gap depends on the order: in r²SCAN+rVV10 and on the same k-points, another state, with opposed spins and no net moment, has a gap that is 0.10 eV wider.", "The magnetic order is in doubt, since the runs that ranked the orders may have filled the orbitals differently.", "The band gap is direct, at the zone-boundary point k = (0.5, 0.5, −0.5). Both edges of the gap belong to the majority spin. Here k is in the reciprocal axes of the conventional cell.", "In r²SCAN+rVV10, a gap as narrow as this crystal's is often half the real one, or less.", "A run with spin–orbit coupling can settle in several states, so it was started both afresh and from the saved density of a run without the coupling. The start from the density gives the values with the coupling, since it ended 21 meV per uranium atom below the fresh start, which had a gap of 0.22 eV. These starts can't rule out a still lower state. Each run that read the density was on the DFT code, and its time includes a repeat of the run that saved it."]}, "run_times": {"relaxation_and_ground_state": ["The learned potential PET-OMat, first guess at the structure, which DFT may not use (8 atoms): 9 s on 4 vCPUs (AMD EPYC).", "r²SCAN+rVV10 single point, 6 runs (8 atoms): from 22 s (54 k-points, light settings) to 4.4 min (60 k-points, spin-polarised, light settings) on 4 vCPUs (AMD EPYC), summing to 16 min.", "r²SCAN+rVV10 single point, 13 runs (spin-polarised): from 29 s (8 atoms, 80 k-points, light settings) to 8.5 min (32 atoms, 20 k-points, light settings) on 16 vCPUs, summing to 34 min.", "r²SCAN+rVV10 single point (32 atoms, 36 k-points, spin-polarised): 12 min on 32 vCPUs (AMD EPYC).", "r²SCAN+rVV10 relaxation, with its SCF unconverged, 2 runs (8 atoms, spin-polarised): 60 s (54 k-points) and 3.2 min (128 k-points) on 16 vCPUs.", "r²SCAN+rVV10 relaxation, 5 runs (spin-polarised): from 2.2 min (8 atoms, 120 k-points, 3 steps) to 23 min (32 atoms, 32 k-points, 2 steps) on 16 vCPUs, summing to 56 min.", "r²SCAN+rVV10 relaxation (32 atoms, 36 k-points, spin-polarised, 2 steps): 23 min on 32 vCPUs (Intel Xeon).", "r²SCAN+rVV10 single point with band energies, 2 runs (8 atoms, 128 k-points, spin-polarised): 3.2 min (bands at 136 k-points) and 4.6 min (bands at 22 k-points) on 16 vCPUs.", "r²SCAN+rVV10 single point with band energies (8 atoms, 36 k-points, bands at 14 k-points, spin-polarised): 8.1 min on 4 vCPUs (AMD EPYC).", "r²SCAN+rVV10+SOC single point with band energies, 2 runs (8 atoms, 36 k-points): 4.0 min (bands at 14 k-points) and 4.4 min (with a search for the band edges over many further k-points) on 16 vCPUs.", "r²SCAN+rVV10+SOC single point with band energies, 2 runs (8 atoms, 36 k-points): 19 min (bands at 14 k-points) and 50 min (with a search for the band edges over many further k-points) on 4 vCPUs (Intel Xeon).", "Together these used 54 vCPU-hours."]}}